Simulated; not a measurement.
{"formula": "BS", "space_group": "R-3m", "property": "relaxed structure and formation energy", "method": {"name": "r²SCAN+rVV10", "program": "dft", "known_error": "On layered crystals in our tests, it missed measured formation enthalpies by 0.08 eV per atom and volumes by 1.9% on average. Its competing phases and elements may have used any of our builds. Put on one zero, their energies agreed within 0.13 meV per atom in nine of ten, but about one magnetic run in fifty ended in another state."}, "notes": ["A learned potential took the relaxation's first steps, and DFT finished it. No distortion of lower symmetry was looked for, except any that an order of spins or orbitals brings, so the crystal may be unstable against one.", "The hull is built from a list of measured and predicted phases of these elements, in the same method. Most of those were relaxed by a learned potential and then loosely by DFT, which in a few left the potential's cell as it was.", "The gap in r²SCAN+rVV10 is typically 20 to 30% too narrow, by our tests."], "values": {"formation_energy_eV_per_atom": -0.487, "energy_above_hull_meV_per_atom": 0, "cohesive_energy_eV_per_atom": 5.18, "band_gap_eV": 2.23, "gap_is_direct": false, "least_direct_gap_eV": 3.4, "density_g_per_cm3": 2.59, "volume_Å3_per_atom": 13.73, "magnetic_order": "none", "dimensions_of_bonding": 2, "is_polar": false, "nearest_neighbours_Å": {"B–B": 1.7, "B–S": 1.95}, "neighbours": {"B": "1 B at 1.70 Å and 3 S at 1.95 Å", "S": "3 B at 1.95 Å"}, "lowest_mixture_of_other_formulas": [{"formula": "B2S3", "space_group": "P2_1/c", "share_of_atoms": 0.781, "formation_energy_eV_per_atom": -0.479, "structure_is_from": "Alexandria"}, {"formula": "B6S", "space_group": "Pmna", "share_of_atoms": 0.219, "formation_energy_eV_per_atom": -0.316, "structure_is_from": "our own calculations"}], "energy_above_that_mixture_meV_per_atom": -43}, "measured": ["Measured: band gap 3.1 eV (rhombohedral layered r-BS, powder, 300 K, UV-visible absorption spectroscopy).", "Measured: optical gap 3.1 eV (rhombohedral (r-BS), powder, absorption onset at 400 nm, p-type, UV-vis absorption)."], "structure": {"cell": {"a": 3.05, "c": 20.446}, "sites": [["B", "6c", 0, 0, 0.0415], ["S", "6c", 0, 0, 0.251]], "relaxed_in": "r²SCAN+rVV10", "before_relaxation": {"source": "a calculated one from the Open Quantum Materials Database", "space_group": "R-3m", "cell": {"a": 3.054, "c": 21.084}, "sites": [["B", "6c", 0, 0, 0.0404], ["S", "6c", 0, 0, 0.2531]]}}, "notes_on_the_results": {"notes": ["Through its 3 S, B shares corners with 6 B (B–S–B 103°).", "The strongest bonds, judged by their lengths, form layers, and the shortest contact between those is S–S at 3.87 Å.", "The formation energy is relative to α-rhombohedral B and orthorhombic S₈.", "Another structure of this formula, one from our own calculations in space group C2/m, lies 2 meV per atom below the crystal, which counts as a tie, and its volume is about 3% larger.", "No moments survive from a start with parallel spins.", "The band gap is indirect, from the zone-boundary point k = (0, 0, 1.5) to a point near k = (0, 0.36, 0.58). The least direct gap lies at the zone-boundary point k = (0, 0, 1.5). Here k is in the reciprocal axes of the conventional cell."]}, "run_times": {"relaxation_and_ground_state": ["r²SCAN+rVV10 single point (4 atoms, 200 k-points, spin-polarised): 6 s on 4 vCPUs (Intel Xeon Platinum 8259CL).", "r²SCAN+rVV10 relaxation, 2 runs (4 atoms): 3 s (200 k-points, 8 steps) and 6 s (722 k-points, 3 steps) on 4 vCPUs.", "r²SCAN+rVV10 single point with band energies, 2 runs (4 atoms, 200 k-points): 5 s (bands at 105 k-points) and 6 s (bands at 34 k-points) on 4 vCPUs (Intel Xeon).", "Together these used 1.7 vCPU-minutes."]}}